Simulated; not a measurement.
{"formula": "Au7Zn2", "space_group": "P-3m1", "property": "orbital make-up of the electronic states", "method": {"name": "r²SCAN, with Löwdin's projections of the states", "program": "our DFT code", "known_error": "In our tests on 61 crystals, our DFT code and VASP agreed within 0.05 eV on a centre and 1 point on a share nine times in ten, but another choice of orbitals often changes a share by 10 to 60% of itself, and typically moves a centre by 0.1 eV, or by 0.3 for an early metal's d and 0.7 for a metal's p."}, "notes": ["Our DFT code projects the states on free atoms' orbitals, made orthogonal by Löwdin's method, and our own script averages over energy, so counts and shares are approximate.", "A shell's centre is the mean energy of the middle 80% of its filled states, over all its element's atoms, and its marks are the means around their 10% and 90% points. Its count includes its share of the bonds, so a formally empty shell has one too.", "In our tests against measurement (in arXiv:1505.05245 and arXiv:2007.11150), r²SCAN put the d states of Zn and Cd 1.6 to 3.2 eV too high.", "Energies are from the Fermi level, and states are counted down to −12 eV, or −17 for Zn 3d. A shell may have gaps between its marks, so its centre is a mean and needn't be a level. Weight in a distant band can pull a mark far out, and the centre too.", "Densities of states are of both spins, and are converged to about 5%, except beside narrow peaks and in dips. Those at the Fermi level are averaged over about 0.1 eV, so beside a steep edge they take in its tail.", "These states are calculated without spin–orbit coupling, which would split Au 5d."], "caution": "Some of these results are doubtful; see the notes after them.", "values": {"filled_shells": {"Au 5d": {"electrons_per_atom": 9.8, "centre_eV": -4.58, "lower_mark_eV": -6.6, "upper_mark_eV": -2.8}, "Zn 3d": {"electrons_per_atom": 10.0, "centre_eV": -7.79, "lower_mark_eV": -8.0, "upper_mark_eV": -6.7}}, "states_at_the_fermi_level_per_eV_per_atom": 0.28, "mean_states_per_eV_per_atom_in_ranges_from_the_fermi_level": {"−1.5 to 0 eV": 0.28, "−0.3 to 0 eV": 0.3, "0 to 0.3 eV": 0.28, "0 to 1.5 eV": 0.24}, "shares_at_the_fermi_level_percent": {"Au 5d": 23, "the rest": 77}, "states_at_the_fermi_level_per_eV_per_atom_of_its_element": {"Au 5d": 0.084, "Zn 3d": 0.006}}, "structure": {"cell": {"a": 4.558, "c": 8.42}, "sites": [["Au", "1a", 0, 0, 0], ["Au", "2c", 0, 0, 0.3309], ["Au", "2d", "1/3", "2/3", 0.1868], ["Au", "2d", "1/3", "2/3", 0.5514], ["Zn", "2d", "1/3", "2/3", 0.8705]], "relaxed_in": "r²SCAN", "starting_structure": "a calculated one from the Alexandria database"}, "ground_state": {"method": "r²SCAN", "program": "our DFT code", "energy_above_hull_meV_per_atom": 39, "magnetic_order": "none"}, "notes_on_the_results": {"notes": ["Within 1.5 eV of the Fermi level the density of states, per eV and atom and averaged over about 0.1 eV, is highest (0.30) at −0.10 eV. Within 1.5 eV of the Fermi level it is lowest (0.20) at +1.40 eV.", "The rest of the states lies in shells that aren't named, such as most elements' outer s, or in no orbital, as between the atoms. At the Fermi level it is so large that the named shells are a poor description. Most metals' empty p shells aren't projected on, so their neighbours' counts and shares take in part of that weight."]}, "run_times": {"this_property": ["Our DFT code, r²SCAN single point with density of states (9 atoms, 405 k-points, 2,312-point k-mesh for the density of states): 16 s on 16 vCPUs (AMD EPYC)."]}}